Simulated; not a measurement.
{"formula": "CdCO3", "space_group": "R-3c", "property": "refractive index and optical absorption", "method": {"name": "r²SCAN by independent particles, moved to HSE06's gap, without excitons, local fields, phonons or spin–orbit coupling", "program": "our DFT code", "known_error": "In our tests on 54 crystals with direct gaps over 1.2 eV, it missed the refractive index measured below the gap by 3% on average, while Abbe numbers were about a quarter too high, and absorption near the edge was often only half the measured."}, "notes": ["Local fields, which are strong in a molecule or a molecular ion, would lower the index most along its bonds, and can halve the birefringence, though they hardly changed a carbonate's.", "The remaining notes are on the crystal's structure and ground state.", "The gap in r²SCAN is typically 20 to 30% too narrow, by our tests."], "values": {"refractive_index_at_long_wavelengths": 1.74, "electronic_permittivity": 3.04, "refractive_index_at_589_nm": 1.76, "refractive_index_at_589_nm_by_polarisation": {"across c": 1.83, "along c": 1.63}, "birefringence_at_long_wavelengths": 0.192, "birefringence_at_589_nm": 0.204, "abbe_number": 53, "onset_of_direct_absorption_at_1_per_μm_eV": 5.99, "onset_above_band_gap_eV": 1.25, "onset_of_direct_absorption_at_10_per_μm_eV": 6.71, "direct_absorption_at_589_nm_per_μm": 0, "efficiency_of_an_ideal_solar_cell_0.5_μm_thick_by_direct_absorption_percent": 0.0}, "measured": ["The measured refractive index is 1.605, for light polarised along c (quoted on the web site sshade.eu).", "The measured refractive index is 1.83, for light polarised in the basal plane (quoted on the web site sshade.eu).", "An index that is measured with visible or near-infrared light lies above its long-wavelength limit, and the more so the nearer the light is to the gap.", "Measured: refractive index 1.612 (otavite, calcite type, at 589 nm, along c).", "Measured: refractive index 1.851 (otavite, calcite type, at 589 nm, in the basal plane).", "Measured: refractive index 1.607 (calcite type, at 589 nm, along c).", "Measured: refractive index 1.828 (calcite type, at 589 nm, in the basal plane)."], "structure": {"cell": {"a": 4.944, "c": 16.296}, "sites": [["Cd", "6b", 0, 0, 0], ["C", "6a", 0, 0, 0.25], ["O", "18e", 0.2601, 0, 0.25]], "relaxed_in": "r²SCAN", "starting_structure": "a measured one from the Crystallography Open Database"}, "ground_state": {"method": "r²SCAN", "program": "our DFT code", "energy_above_hull_meV_per_atom": 0, "magnetic_order": "none"}, "repeats": [{"of": "an absorption spectrum", "report": ["Optical spectrum by independent particles, in VASP with r²SCAN, on the structure that r²SCAN relaxed in our DFT code, without excitons, local fields, phonons or spin–orbit coupling. It takes from our DFT code what the highest bands add to ε₁. VASP's own direct gap at our DFT code's k-point is 4.38 eV, against 4.40 in our DFT code. VASP's spectrum is moved to the first run's gaps in HSE06, which weren't repeated here.", "It gives: Kane energy of the transition across the least direct gap, 0.00 eV; photon energy at which absorption reaches 1 per μm, 6.04 eV; height of the onset of absorption above the band gap, 1.29 eV; absorption coefficient at 589 nm, 0.00 per μm; spread of the onset of absorption between polarisations, 0.20 eV; refractive index at 589 nm, 1.77; birefringence at 589 nm, 0.203; electronic permittivity by independent particles, 3.06; Abbe number, 53.0; long-wave birefringence by independent particles, 0.191; limiting solar efficiency of a film 500 nm thick, 0.0%."]}], "notes_on_the_results": {"notes": ["Every transition is moved up by 1.23 eV, which makes the least direct gap 5.63 eV, as in HSE06. The band gap in HSE06 is 4.74 eV, and without phonons nothing is absorbed between the two.", "The transition across r²SCAN's least direct gap, at Γ, is forbidden or nearly so: its Kane energy 2|p|²/m is under 0.01 eV. The first transition at that point whose mean Kane energy is 1 eV or more lies 0.37 eV higher.", "Direct absorption that is under 1 per μm, but can still matter in a thick piece, begins at the least direct gap of 5.63 eV.", "Some polarisation reaches 1 per μm at 5.97 eV, and at 6.21 eV all of them do, a spread of 0.23 eV. By axis, it is first reached at 5.97 eV across c and 6.21 eV along c.", "Up to 13 eV, the mean ε₂, smoothed, has peaks of 3.0 at 7.5 eV, 4.0 at 9.3 eV and 2.0 at 11.7 eV.", "The onsets share the error of HSE06's gap. In our tests on crystals other than halides to which it gave 4 to 6 eV, HSE06 missed 14 measured band gaps by 0.4 eV on average, nearly always too narrow, and 28 edges of absorption by as much, either way."]}, "run_times": {"this_property": ["Our DFT code, HSE06 single point (10 atoms, 4×4×4 k-mesh): 7 s on 16 vCPUs (AMD EPYC).", "Our DFT code, r²SCAN single point with independent-particle optics, 2 runs (10 atoms, 196 k-points): 5 s (1 k-point for the optics, 17 empty bands) and 80 s (28 empty bands) on 4 vCPUs (AMD EPYC).", "Together these used 7.5 vCPU-minutes."]}}